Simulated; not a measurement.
{"formula": "LaTaS4", "space_group": "I4_1/amd", "property": "large polarons", "method": {"name": "r²SCAN+rVV10, by Fröhlich's model and Feynman's solution of it, from the band masses, the Born charges and the vibrations at Γ, with the response to a field in r²SCAN", "program": "dft", "known_error": "In our tests on six simple semiconductors and halides, the electrons' coupling lay within 20% of the value that follows from measurements in five (listed by Devreese, arXiv:cond-mat/0004497) and was half of it in CuCl (whose measured phonon we took from memory), and holes, edges of d or f bands and compounds of Pb, Bi or Po weren't tested."}, "notes": ["Spin–orbit coupling is left out. Where an edge is made of the levels of Ta, other than s levels, it can change that carrier's mass severalfold, and the other values change with the mass.", "Masses are in electron masses, at the polar phonons' energy from each band edge, and α is the Fröhlich coupling. The model leaves out short-range forces, which can trap a carrier whatever its α.", "Here k is in the reciprocal vectors of the cell that is given.", "The remaining notes are on the crystal's structure and ground state.", "The gap in r²SCAN+rVV10 is typically 20 to 30% too narrow, by our tests."], "caution": "Some of these results are doubtful; see the notes after them.", "structure": {"origin_choice": 2, "cell": {"a": 9.308, "c": 7.774}, "sites": [["La", "4a", 0, 0.75, 0.125], ["Ta", "4b", 0, 0.25, 0.375], ["S", "16h", 0, 0.0616, 0.1924]], "relaxed_in": "r²SCAN+rVV10", "starting_structure": "a calculated one from the Alexandria database"}, "values": {"electron_frohlich_coupling": null, "electron_polaron_binding_meV": null, "electron_polaron_mass_m_e": null, "hole_frohlich_coupling": null, "hole_polaron_binding_meV": null, "hole_polaron_mass_m_e": null, "mean_longitudinal_polar_phonon_meV": null}, "ground_state": {"method": "r²SCAN+rVV10", "program": "dft", "energy_above_hull_meV_per_atom": 68, "magnetic_order": "none"}, "notes_on_the_results": {"notes": ["A vibration at Γ is imaginary, at 45i cm⁻¹, so the crystal would distort. That vibration's kinetic energy is 100% S.", "ε∞ is 5.74. What follows is for the undistorted crystal, and leaves out any vibration that stays imaginary with the long wave's own field. By the others, 1/ε∞ − 1/ε₀, as a mean over directions, is 0.0860. The longitudinal polar modes that screen most lie between 12 and 58 meV. One mean stands for them only roughly. Of all this, only ε∞ counts as a value.", "Electrons, at Γ: the conductivity mass is 0.68, and α uses ⟨√m⟩² = 0.72. Summed over the polar modes, α is 1.64, and with a mean phonon of 30 meV the length √(ħ/2mω) is 13.3 Å. The polaron is bound by 50.3 meV, and its mass is 0.94. None of these numbers for the electrons counts as a value, since the crystal would distort.", "Holes, at a point near k = (0, 0, 0.34): the conductivity mass is 1.4, and α uses ⟨√m⟩² = 1.4. Summed over the polar modes, α is 2.30, and with a mean phonon of 30 meV the length √(ħ/2mω) is 9.4 Å. The polaron is bound by 71.6 meV, and its mass is 2.2. None of these numbers for the holes counts as a value, since the crystal would distort."]}, "run_times": {"this_property": ["r²SCAN+rVV10 finite-difference Γ-point phonons with their ground state (12 atoms, 45 k-points): 42 s on 16 vCPUs (Intel Xeon).", "r²SCAN DFPT permittivity and Born charges with their ground state (12 atoms, 45 k-points, further k-points of its own for the field's response): 16 s on 16 vCPUs (AMD EPYC).", "r²SCAN+rVV10 single point with band energies, 2 runs (12 atoms, 3×3×3 k-mesh): 6 s (bands at 49 k-points) and 8 s (bands at 50 k-points) on 16 vCPUs (AMD EPYC).", "r²SCAN+rVV10 single point with band energies (12 atoms, 3×3×3 k-mesh, bands at 1 k-point): 11 s on 4 vCPUs (Intel Xeon).", "Together these used 20 vCPU-minutes."]}}